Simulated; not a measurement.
{"formula": "BaCa2Al9", "space_group": "R-3m", "property": "core-level binding energy in X-ray photoemission", "of": {"line": "Ca 2p3/2"}, "method": {"name": "HSE06 without the valence electrons' spin–orbit coupling, with a core electron lifted to the Fermi level on one atom in a supercell of 48 atoms, and the valence electrons relaxed (ΔSCF)", "program": "dft", "known_error": "In our tests without moments, this calculation in HSE06 missed 25 measured lines of B to Ti by 0.45 eV on average, mostly on the low side."}, "notes": ["The energies are the calculation's own, with no measured line to set their scale. In the supercell, the DFT code's search for a lower state of the electrons was off. Satellites, vibrations and surfaces are left out."], "structure": {"cell": {"a": 5.769, "c": 26.679}, "sites": [["Ba", "3a", 0, 0, 0], ["Ca", "6c", 0, 0, 0.1422], ["Al", "3b", 0, 0, 0.5], ["Al", "6c", 0, 0, 0.3358], ["Al", "18h", 0.1629, 0.8371, 0.2498]], "relaxed_in": "r²SCAN", "starting_structure": "a calculated one from the Alexandria database"}, "values": {"binding_energy_from_the_fermi_level_eV": 344.73, "counted_from": "the Fermi level"}, "ground_state": {"method": "r²SCAN", "program": "dft", "energy_above_hull_meV_per_atom": 41, "magnetic_order": "none"}, "notes_on_the_results": {"notes": ["The same calculation in plain r²SCAN gives 347.16 eV. Part of that difference is the core's own, and alike in all of the element's crystals."]}, "run_times": {"this_property": ["HSE06 single point (12 atoms, 108 k-points): 20 s on 16 vCPUs (Intel Xeon).", "HSE06 ΔSCF core-level binding energy from a ground state and a spin-polarised core-hole run (48 atoms, 3×3×3 k-mesh): 12 min on 32 vCPUs (Intel Xeon).", "r²SCAN single point (12 atoms, 108 k-points): 13 s on 4 vCPUs (Intel Xeon).", "r²SCAN ΔSCF core-level binding energy from a ground state and a spin-polarised core-hole run (48 atoms, 3×3×3 k-mesh): 72 s on 16 vCPUs (Intel Xeon).", "Together these used 6.9 vCPU-hours."]}}